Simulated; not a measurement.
{"series": "Loss of a proton from Ta(V) with 1 × L-tartrate, at a net charge of q", "what_changes": "the net charge q, by protons", "about": "These values are gathered from the members' own records, and the series may have further members that aren't given here. A pair of members is compared in the methods that have both. The methods disagree on it if two put it in opposite orders, each by more than any stated margin, and it's otherwise too close to tell if one is within that margin. Signs are counted likewise. A percentage is null where the mean size is within the margin. Agreement between methods doesn't show that they're right.", "quantities": [{"quantity": "pKa, with 12 outer waters", "methods_and_checks": ["Single points in def2-TZVPD and SMD water, with any CCSD(T) in a local approximation (DLPNO) and near its basis limit, on B3LYP-D4's structures and vibrations of the lowest forms that a learned potential proposed, at 25 °C. Any CCSD(T) has ωB97M-V's outer waters. All methods share their arrangements, which scatter by about 6 kJ/mol a solute, so small differences between members may be chance. Against 183 pKa values of complexes and oxoacids that were measured, or follow from measured constants, ωB97M-V's values with 12 outer waters were 1.6 powers of ten off on average (26% of their mean size), with a mean error of −0.3. The other methods' average misses were: PBE0-D3(BJ) 2.2, r²SCAN-D4 2.6, CCSD(T) 2.1 (on 81). Between like-charged cases that differ only in the ion or the ligand, the 1548 changes were off by 55% of their measured mean size, and 90% of the 1221 of a power of ten or more had the right sign. Within one oxidation state, the 563 changes were off by 80% of their measured mean size, and 85% of the 362 of a power of ten or more had the right sign. The check of ωB97M-V, whose marks were 2 powers of ten, 50% and 85%, was missed. ", "The local approximation can err more for a metal's oxo ions than for other species. On seven such reactions it was within 0.04 eV of canonical CCSD(T) for four, and off by 1.0, 2.2 and 2.3 powers of ten for the rest, the last being for HMnO₄'s pKa with no outer waters, which it puts at −2.0 against the canonical −4.3 (about 50% off)."], "members": [{"member": "q = 0", "note": "[Ta(C₄H₄O₆)(OH)₃(H₂O)] ⇌ [Ta(C₄H₃O₆)(OH)₃]⁻ + H₂O + H⁺.", "ωB97M-V": -0.4, "PBE0-D3(BJ)": -1.8, "r²SCAN-D4": -1.7, "CCSD(T)": -0.1}, {"member": "q = −1", "note": "[Ta(C₄H₃O₆)(OH)₃]⁻ + H₂O ⇌ [Ta(C₄H₃O₆)(OH)₄]²⁻ + H⁺.", "ωB97M-V": 7.8, "PBE0-D3(BJ)": 8.1, "r²SCAN-D4": 7.5, "CCSD(T)": 9.1}], "agreement": {"margin": 0.5, "all methods": {"on_each_member's_sign": {"agree": 1, "disagree": 0, "too_close_to_tell": 1}, "on_each_pair's_order": {"agree": 1, "disagree": 0}}, "PBE0-D3(BJ) against ωB97M-V": {"on_each_member's_sign": {"agree": 1, "disagree": 0, "too_close_to_tell": 1}, "on_each_pair's_order": {"agree": 1, "disagree": 0}, "mean_difference": -0.55, "mean_absolute_difference_as_percent_of_the_mean_size": 20.7, "mean_absolute_difference_in_changes_between_members_as_percent_of_their_mean_size": 20.7}, "r²SCAN-D4 against ωB97M-V": {"on_each_member's_sign": {"agree": 1, "disagree": 0, "too_close_to_tell": 1}, "on_each_pair's_order": {"agree": 1, "disagree": 0}, "mean_difference": -0.8, "mean_absolute_difference_as_percent_of_the_mean_size": 19.5, "mean_absolute_difference_in_changes_between_members_as_percent_of_their_mean_size": 12.2}, "CCSD(T) against ωB97M-V": {"on_each_member's_sign": {"agree": 1, "disagree": 0, "too_close_to_tell": 1}, "on_each_pair's_order": {"agree": 1, "disagree": 0}, "mean_difference": 0.8, "mean_absolute_difference_as_percent_of_the_mean_size": 19.5, "mean_absolute_difference_in_changes_between_members_as_percent_of_their_mean_size": 12.2}}}, {"quantity": "pKa, with no outer waters", "methods_and_checks": ["Single points in def2-TZVPD and SMD water, with any CCSD(T) in a local approximation (DLPNO) and near its basis limit, on B3LYP-D4's structures and vibrations of the lowest forms that a learned potential proposed, at 25 °C. Each species' form was chosen by ωB97M-V, allowing for outer waters, and so needn't be its lowest without them, or in another method. Against 184 pKa values of complexes and oxoacids that were measured, or follow from measured constants, ωB97M-V's values with no outer waters were 3.7 powers of ten off on average (61% of their mean size), with a mean error of −1.6. The other methods' average misses were: PBE0-D3(BJ) 3.7, r²SCAN-D4 3.6, LC-ωPBE-D3(BJ) 3.8, CCSD(T) 4.3 (on 98). Between like-charged cases that differ only in the ion or the ligand, the 1583 changes were off by 91% of their measured mean size, and 87% of the 1256 of a power of ten or more had the right sign. Within one oxidation state, the 564 changes were off by 118% of their measured mean size, and 85% of the 363 of a power of ten or more had the right sign. The check of ωB97M-V, whose marks were 2 powers of ten, 50% and 85%, was missed. ", "The local approximation can err more for a metal's oxo ions than for other species. On seven such reactions it was within 0.04 eV of canonical CCSD(T) for four, and off by 1.0, 2.2 and 2.3 powers of ten for the rest, the last being for HMnO₄'s pKa with no outer waters, which it puts at −2.0 against the canonical −4.3 (about 50% off)."], "members": [{"member": "q = 0", "note": "[Ta(C₄H₄O₆)(OH)₃(H₂O)] ⇌ [Ta(C₄H₃O₆)(OH)₃]⁻ + H₂O + H⁺.", "ωB97M-V": -1.7, "PBE0-D3(BJ)": 1.1, "r²SCAN-D4": 0.1, "LC-ωPBE-D3(BJ)": 0.5, "CCSD(T)": 0.3}, {"member": "q = −1", "note": "[Ta(C₄H₃O₆)(OH)₃]⁻ + H₂O ⇌ [Ta(C₄H₃O₆)(OH)₄]²⁻ + H⁺.", "ωB97M-V": 8.1, "PBE0-D3(BJ)": 10.8, "r²SCAN-D4": 9.2, "LC-ωPBE-D3(BJ)": 11.2, "CCSD(T)": 11.0}], "agreement": {"margin": 0.5, "all methods": {"on_each_member's_sign": {"agree": 1, "disagree": 1}, "on_each_pair's_order": {"agree": 1, "disagree": 0}}, "PBE0-D3(BJ) against ωB97M-V": {"on_each_member's_sign": {"agree": 1, "disagree": 1}, "on_each_pair's_order": {"agree": 1, "disagree": 0}, "mean_difference": 2.75, "mean_absolute_difference_as_percent_of_the_mean_size": 56.1, "mean_absolute_difference_in_changes_between_members_as_percent_of_their_mean_size": 1.0}, "r²SCAN-D4 against ωB97M-V": {"on_each_member's_sign": {"agree": 1, "disagree": 0, "too_close_to_tell": 1}, "on_each_pair's_order": {"agree": 1, "disagree": 0}, "mean_difference": 1.45, "mean_absolute_difference_as_percent_of_the_mean_size": 29.6, "mean_absolute_difference_in_changes_between_members_as_percent_of_their_mean_size": 7.1}, "LC-ωPBE-D3(BJ) against ωB97M-V": {"on_each_member's_sign": {"agree": 1, "disagree": 0, "too_close_to_tell": 1}, "on_each_pair's_order": {"agree": 1, "disagree": 0}, "mean_difference": 2.65, "mean_absolute_difference_as_percent_of_the_mean_size": 54.1, "mean_absolute_difference_in_changes_between_members_as_percent_of_their_mean_size": 9.2}, "CCSD(T) against ωB97M-V": {"on_each_member's_sign": {"agree": 1, "disagree": 0, "too_close_to_tell": 1}, "on_each_pair's_order": {"agree": 1, "disagree": 0}, "mean_difference": 2.45, "mean_absolute_difference_as_percent_of_the_mean_size": 50.0, "mean_absolute_difference_in_changes_between_members_as_percent_of_their_mean_size": 9.2}}}]}